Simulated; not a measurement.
{"formula": "Mn2CrTaO6", "space_group": "R3", "property": "orbital make-up of the electronic states", "method": {"name": "r²SCAN+U (U = 1.7 eV on Mn and 1 eV on Cr), with Löwdin's projections of the states", "program": "our DFT code", "known_error": "In our tests on eleven compounds of Cr to Ni, VASP's U, which acts on other orbitals than our DFT code's, gave the d states 1 to 9 points more of the valence edge, in one made the lowest empty state another band's, and moved the d states' centre up by up to 0.4 eV and the anion's p down by up to 0.6 in the five where those were compared, while another choice of orbitals often changes a share by 10 to 60% of itself."}, "notes": ["Our DFT code projects the states on free atoms' orbitals, made orthogonal by Löwdin's method, and our own script averages over energy, so counts and shares are approximate.", "A shell's centre is the mean energy of the middle 80% of its filled states, over all its element's atoms, and its marks are the means around their 10% and 90% points. Its count includes its share of the bonds, so a formally empty shell has one too.", "What a shell has below the lowest energy that is counted, as in the 2s bands of N, O and F, is left out, so its count can be short.", "Energies are from the valence-band top, and states are counted down to −12 eV. A shell may have gaps between its marks, so its centre is a mean and needn't be a level. Weight in a distant band can pull a mark far out, and the centre too.", "The U lowers the filled states of the shell that it acts on and raises the empty ones, so these figures depend on its size.", "The shares of the highest filled and the lowest empty state are means over any states that are degenerate with them. Those within 0.3 eV can differ, since a flatter band nearby can outweigh that state.", "The rest of the states lies in shells that aren't named, such as most elements' outer s, or in no orbital, as between the atoms. Most metals' empty p shells aren't projected on, so their neighbours' counts and shares take in part of that weight.", "These states are calculated without spin–orbit coupling, which would split Ta 5d.", "The remaining notes are on the crystal's structure and ground state.", "In our tests on oxides, the gap in r²SCAN with a U missed measured ones by 0.5 eV on average, and was about as often too wide as too narrow.", "r²SCAN+U can choose the wrong magnetic order, or give one to a crystal that really has none."], "structure": {"cell": {"a": 5.252, "c": 13.742}, "sites": [["Mn", "3a", 0, 0, 0], ["Mn", "3a", 0, 0, 0.493], ["Cr", "3a", 0, 0, 0.7157], ["Ta", "3a", 0, 0, 0.2176], ["O", "9b", 0.0571, 0.3426, 0.2915], ["O", "9b", 0.0588, 0.7135, 0.7915]], "relaxed_in": "r²SCAN+U (U = 1.7 eV on Mn and 1 eV on Cr)", "starting_structure": "a calculated one from the Alexandria database"}, "values": {"filled_shells": {"Mn 3d": {"electrons_per_atom": 5.2, "centre_eV": -2.29, "lower_mark_eV": -4.8, "upper_mark_eV": -0.3}, "Cr 3d": {"electrons_per_atom": 4.1, "centre_eV": -2.42, "lower_mark_eV": -5.6, "upper_mark_eV": -0.5}, "Ta 5d": {"electrons_per_atom": 2.4, "centre_eV": -5.02, "lower_mark_eV": -6.2, "upper_mark_eV": -2.1}, "O 2p": {"electrons_per_atom": 5.1, "centre_eV": -3.64, "lower_mark_eV": -5.8, "upper_mark_eV": -1.1}}, "shares_within_0.3_eV_of_the_valence_band_top_percent": {"O 2p": 47, "Mn 3d": 42, "Cr 3d": 7, "Ta 5d": 2, "the rest": 2}, "shares_within_0.3_eV_of_the_conduction_band_bottom_percent": {"Cr 3d": 45, "Ta 5d": 30, "O 2p": 13, "Mn 3d": 3, "the rest": 8}, "shares_of_the_highest_filled_state_percent": {"O 2p": 54, "Mn 3d": 42, "Cr 3d": 2, "Ta 5d": 1, "the rest": 2}, "shares_of_the_lowest_empty_state_percent": {"Cr 3d": 46, "Ta 5d": 33, "O 2p": 10, "Mn 3d": 4, "the rest": 7}}, "ground_state": {"method": "r²SCAN+U", "program": "our DFT code", "energy_above_hull_meV_per_atom": 44, "magnetic_order": "antiferromagnetic"}, "run_times": {"this_property": ["Our DFT code, r²SCAN+U single point with density of states (20 atoms, 6×6×6 k-mesh, 13×13×13 k-mesh for the density of states, spin-polarised): 3.4 min on 16 vCPUs (AMD EPYC)."]}}